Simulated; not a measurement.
{"formula": "NiSnAs", "space_group": "P2_1/c", "property": "relaxed structure and formation energy", "method": {"name": "r²SCAN", "program": "dft", "known_error": "On compounds other than oxides and halides in our tests, it missed measured formation enthalpies by 0.06 eV per atom and volumes by 1.6% on average. Its competing phases and elements may have used any of our builds. Put on one zero, their energies agreed within 0.13 meV per atom in nine of ten, but about one magnetic run in fifty ended in another state."}, "notes": ["A learned potential took the relaxation's first steps, and DFT finished it. No distortion of lower symmetry was looked for, except any that an order of spins or orbitals brings, so the crystal may be unstable against one.", "The values with spin–orbit coupling rest on a further run, with no atom moved. All the others leave it out.", "The hull is built from a list of measured and predicted phases of these elements, in the same method. Most of those were relaxed by a learned potential and then loosely by DFT, which in a few left the potential's cell as it was.", "In our tests the cohesive energies of 22 transition metals missed by 0.4 eV per atom on average, and a compound carries its elements' errors in proportion.", "The states at the Fermi level are averaged over about 0.1 eV.", "Our list of phases has no other structure of this formula, so none was compared.", "r²SCAN puts grey tin, the reference for Sn, about 0.1 eV per atom too far below white tin, the metal (against the real difference in Mehl et al., arXiv:2010.07168). So a metal's formation energy can be about 0.1 eV too high for each Sn atom, as our fit to measured intermetallics also finds, with a wide scatter. That changes its energy above the hull only where elemental Sn is a competing phase."], "values": {"formation_energy_eV_per_atom": -0.229, "energy_above_hull_meV_per_atom": 0, "cohesive_energy_eV_per_atom": 3.82, "band_gap_eV": 0.0, "states_at_fermi_level_per_eV_per_atom": 0.19, "unenhanced_sommerfeld_coefficient_mJ_per_K2_per_mol_of_atoms": 0.44, "density_g_per_cm3": 7.74, "volume_Å3_per_atom": 18.04, "magnetic_order": "none", "formation_energy_with_spin_orbit_eV_per_atom": -0.227, "band_gap_with_spin_orbit_eV": 0.0, "states_at_fermi_level_with_spin_orbit_per_eV_per_atom": 0.19, "dimensions_of_bonding": 3, "is_polar": false, "nearest_neighbours_Å": {"Ni–As": 2.34, "Ni–Sn": 2.6}, "neighbours": {"Ni": "3 As (1 at 2.34, 1 at 2.35 and 1 at 2.37 Å), 3 Sn (1 at 2.60 and 2 at 2.61 Å) and 1 Ni at 2.71 Å", "Sn": "3 Ni (1 at 2.60 and 2 at 2.61 Å) and 4 As (1 at 2.70 and 3 at 3.16 to 3.37 Å) [SnAs₄, with angles of 62 to 175°; 3 more As at 3.49 to 3.55 Å]", "As": "3 Ni (1 at 2.34, 1 at 2.35 and 1 at 2.37 Å) and 4 Sn (1 at 2.70 and 3 at 3.16 to 3.37 Å)"}, "shortest_distances_of_other_pairs_Å": {"Sn–Sn": 3.44}, "lowest_mixture_of_other_formulas": [{"formula": "Ni2SnAs", "space_group": "Pmmn", "share_of_atoms": 0.444, "formation_energy_eV_per_atom": -0.284, "structure_is_by_analogy": true}, {"formula": "NiAs2", "space_group": "Pnnm", "share_of_atoms": 0.333, "formation_energy_eV_per_atom": -0.28, "structure_is_from": "the Materials Project"}, {"formula": "Sn", "share_of_atoms": 0.222}], "energy_above_that_mixture_meV_per_atom": -10}, "structure": {"cell": {"a": 6.27, "b": 6.205, "c": 6.296, "beta": 117.91}, "sites": [["Ni", "4e", 0.2076, 0.0149, 0.2088], ["Sn", "4e", 0.3456, 0.6376, 0.1397], ["As", "4e", 0.1533, 0.1384, 0.8351]], "relaxed_in": "r²SCAN", "before_relaxation": {"source": "a calculated one from the Alexandria database", "space_group": "P2_1/c", "cell": {"a": 6.343, "b": 6.258, "c": 6.371, "beta": 118.23}, "sites": [["Ni", "4e", 0.2056, 0.0155, 0.2081], ["Sn", "4e", 0.3461, 0.6385, 0.1401], ["As", "4e", 0.1545, 0.1398, 0.8366]]}}, "notes_on_the_results": {"notes": ["Through its 3 As, Ni shares edges with 1 Ni and 1 Sn, and corners with 4 Ni (Ni–As–Ni 128 to 131°) and 10 Sn. Through its 4 As, Sn shares edges with 1 Ni and 2 Sn, and corners with 10 Ni and 8 Sn (Sn–As–Sn 62 to 175°).", "The formation energy is relative to ferromagnetic fcc Ni, grey Sn and black As (not its usual form).", "The relaxed crystal is itself among the listed phases, one from Alexandria.", "No lower state came from starting with parallel spins.", "It has no gap, as the valence and conduction bands overlap, by at least 0.67 eV.", "With spin–orbit coupling it has no gap, as the valence and conduction bands overlap by at least 0.65 eV. Without it there is none, as they overlap by at least 0.67 eV. The two overlaps come from different k-points, so a change in them needn't all be the coupling's."]}, "run_times": {"relaxation_and_ground_state": ["The learned potential PET-OMat, first guess at the structure, which DFT may not use (12 atoms): 10 s on 4 vCPUs (AMD EPYC).", "r²SCAN single point, 2 runs (12 atoms): 18 s (144 k-points, light settings) and 22 s (48 k-points, spin-polarised) on 4 vCPUs (AMD EPYC).", "r²SCAN single point, 3 runs (12 atoms): from 10 s (144 k-points, spin-polarised, light settings) to 15 s (384 k-points) on 16 vCPUs (AMD EPYC), summing to 35 s.", "r²SCAN relaxation (12 atoms, 180 k-points, 6 steps): 18 s on 16 vCPUs (AMD EPYC).", "r²SCAN single point with band energies, 3 runs (12 atoms, 192 k-points): from 10 s (bands at 37 k-points) to 18 s (bands at 304 k-points) on 16 vCPUs (AMD EPYC), summing to 39 s.", "r²SCAN single point with density of states (12 atoms, 96 k-points, 768-point k-mesh for the density of states): 14 s on 16 vCPUs (AMD EPYC).", "r²SCAN+SOC single point with density of states (12 atoms, 96 k-points, 768-point k-mesh for the density of states): 59 s on 16 vCPUs (AMD EPYC).", "r²SCAN+SOC single point with band energies (12 atoms, 96 k-points, bands at 16 k-points): 19 s on 16 vCPUs (AMD EPYC).", "Together these used 52 vCPU-minutes."]}}